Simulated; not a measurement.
{"formula": "SrLa2RhO6", "space_group": "P2_1/c", "property": "refractive index and optical absorption", "method": {"name": "r²SCAN by independent particles, moved to HSE06's gap, without excitons, local fields, phonons or spin–orbit coupling", "program": "dft", "known_error": "We have no test on magnets, and in our tests on 54 other crystals with direct gaps over 1.2 eV, it missed the refractive index measured below the gap by 3% on average."}, "notes": ["The onsets share the error of HSE06's gap. In our one test on a magnet of a 4d or 5d metal HSE06's gap was about 2 eV wider than the measured one, and in 44 magnetic insulators of 3d metals it missed by 0.7 eV on average.", "Coordinates of k are in the reciprocal axes of the conventional cell.", "The remaining notes are on the crystal's structure and ground state.", "r²SCAN can choose the wrong magnetic order, or give one to a crystal that really has none."], "caution": "Some of these results are doubtful; see the notes after them.", "values": {"refractive_index_at_long_wavelengths": 2.28, "electronic_permittivity": 5.2, "refractive_index_at_589_nm": 2.36, "refractive_index_at_589_nm_by_polarisation": {"perpendicular to the bc plane": 2.35, "along c": 2.11, "along b": 2.65}, "birefringence_at_long_wavelengths": 0.09, "birefringence_at_589_nm": 0.542, "abbe_number": null, "onset_of_direct_absorption_at_1_per_μm_eV": 1.88, "onset_above_band_gap_eV": 0.16, "onset_of_direct_absorption_at_10_per_μm_eV": 1.93, "direct_absorption_at_589_nm_per_μm": 24, "efficiency_of_an_ideal_solar_cell_0.5_μm_thick_by_direct_absorption_percent": 13.8}, "structure": {"cell": {"a": 5.721, "b": 6.115, "c": 10.142, "beta": 125.19}, "sites": [["La", "4e", 0.2246, 0.0586, 0.7463], ["Sr", "2a", 0, 0, 0], ["Rh", "2d", 0.5, 0, 0.5], ["O", "4e", 0.1647, 0.1754, 0.4466], ["O", "4e", 0.2498, 0.7209, 0.4193], ["O", "4e", 0.4077, 0.0632, 0.2808]], "relaxed_in": "r²SCAN", "starting_structure": "a guess, made by putting other elements into a known structure and scaling its cell"}, "ground_state": {"method": "r²SCAN", "program": "dft", "energy_above_hull_meV_per_atom": 68, "magnetic_order": "ferromagnetic"}, "notes_on_the_results": {"notes": ["Every transition is moved up by 1.50 eV, which makes the least direct gap 1.82 eV, as in HSE06. The band gap in HSE06 is 1.72 eV, and without phonons nothing is absorbed between the two.", "The transition across r²SCAN's least direct gap, at the zone-boundary point k = (0.5, 0, −1), is forbidden or nearly so: its Kane energy 2|p|²/m is under 0.01 eV. No transition at that point up to 3.0 eV higher has a mean Kane energy of 1 eV.", "The polarisations' onsets lie close together: their spread, from where one reaches 1 per μm to where all do, is 0.03 eV.", "Up to 9 eV, the mean ε₂, smoothed, has peaks of 4.8 at 2.1 eV, 2.1 at 3.8 eV, 5.4 at 6.4 eV and 7.0 at 7.9 eV.", "Light of 589 nm lies above the direct gap, so the index there is the real part of a complex one, which we haven't tested and which can change fast with the wavelength. The mean index doesn't rise from 656 nm to 486, where it is 3.11 and 2.03, so it has no Abbe number.", "Sunlight (AM1.5G) offers 21.9 mA/cm² above the band gap of 1.72 eV, of which a film 500 nm thick on a mirror, with no reflection at its front, absorbs 10.7. With only the radiative loss of a perfect absorber with that gap, a film's efficiency would be 13.8%. That is as uncertain as the absorption near the edge.", "The shift exceeds the gap that it corrects, so the strength of the absorption near the edge is uncertain. Where that absorption is strong, the index is uncertain too, even at long wavelengths. In a magnet one shift for all transitions is crude, and those within an ion's own shell, which colour many such crystals, are missing. r²SCAN misplaces the f levels of La, so the transitions from or to them are unreliable.", "HSE06 can hold up moments and open a false gap in a compound of a 4d or 5d metal that is really a metal, as many ruthenates and molybdates are.", "The remaining notes are on the crystal's structure and ground state.", "The crystal's relaxation moved far from the starting structure.", "Without a U, the gap in r²SCAN of a compound with moments on an open d shell can be several times too narrow.", "The ground state leaves out spin–orbit coupling, which is strong on Rh, and can change or remove the moments, and with them the order and any gap."]}, "run_times": {"this_property": ["HSE06 single point with band energies (20 atoms, 24 k-points, bands at 3 k-points, spin-polarised): 5.4 min on 16 vCPUs (Intel Xeon).", "r²SCAN single point with independent-particle optics, 2 runs (20 atoms, 144 k-points, spin-polarised): 58 s (1 k-point for the optics, 92 empty bands) and 26 min (130 empty bands) on 16 vCPUs (Intel Xeon).", "Together these used 8.6 vCPU-hours."]}}